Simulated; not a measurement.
{"formula": "ZrS2", "space_group": "P-3m1", "property": "the optical frequencies, with the atoms that move in each", "method": {"name": "lattice dynamics at Γ, starting from the crystal as relaxed in PBE", "program": "our DFT code", "run_in": "PBE", "as_run": ["Our DFT code calculated the vibrations at Γ by perturbation theory in PBE, for the relaxed crystal."], "in_general": "The harmonic frequencies at the zone centre of the primitive cell are calculated in the ground state's own method and magnetic order, for a metal or an insulator. They leave out the longitudinal shift, anharmonicity and the rest of the zone, so they can't show that a crystal is stable. Against 15 or more crystals' measurements, r²SCAN's and HSE06's highest frequency was typically 2 or 3% off, more if soft. Our DFT code gives the force constants, or VASP the forces on displaced atoms, from which our own scripts take them. The scripts impose the crystal's symmetry and the acoustic sum rule, and find the modes."}, "notes": ["Our DFT code calculated the vibrations at Γ by perturbation theory in PBE, for the relaxed crystal."], "values": {"lowest_optical_vibration_at_Γ_in_cm⁻¹": 145, "highest_vibration_at_Γ_without_the_longitudinal_shift_in_cm⁻¹": 319}, "structure": {"cell": {"a": 3.685, "c": 6.767}, "sites": [["Zr", "1a", 0, 0, 0], ["S", "2d", "1/3", "2/3", 0.214]], "relaxed_in": "PBE", "starting_structure": "a calculated one from the Materials Project"}, "notes_on_the_results": {"notes": ["Optical vibrations at Γ in cm⁻¹, each with the element that has the largest share of its kinetic energy: 145 (×2, 59% S), 243 (×2, 100% S), 304 (100% S), 319 (59% S). In a polar crystal these are the transverse frequencies.", "Each element's frequency in cm⁻¹, if one of its atoms moved in every primitive cell, all in step, with the other atoms held, as a root mean square over sites and directions: Zr 141 and S 222. That leaves out the forces between an atom and its own copies, the nearest 3.7 Å away, so an atom that moved alone could be far faster. The root mean square of all the frequencies at Γ, with the three acoustic ones as zero, is 198 cm⁻¹."]}, "run_times": {"this_calculation": ["Our DFT code, PBE DFPT Γ-point phonons with their ground state (3 atoms, 243 k-points): 8 s on 4 vCPUs (Intel Xeon)."]}}